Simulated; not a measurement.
{"material": "amorphous Al₆₂Hf₃₈ oxynitride with 19% N", "nominal_atomic_percent": {"Al": 24.38, "Hf": 14.94, "N": 11.53, "O": 49.15}, "how_its_cells_were_made": "The learned potential PET-MAD-S 1.6 cooled 6 melts of about 100 atoms (starting temperature 3800 to 4400 K) at 85 to 97 K/ps, with its pressure corrected to DFT's, to 45% of their starting temperature, and then to 300 K in a few ps. VASP, in r²SCAN+rVV10 without spin, then relaxed each glass's atoms and volume at 0 K. Springs kept the hot anions from pairing. So fast a quench leaves more disorder than a real glass has, and the composition may really crystallise or unmix.", "cell": "Number 4 of 6. One cell's values scatter about the glass's.", "atoms_in_the_cell": {"Al": 25, "Hf": 15, "N": 11, "O": 51}, "structure": {"method": "A learned potential's quench, last relaxed in r²SCAN+rVV10 by our DFT code.", "cubic_cell_side_angstrom": 10.573, "positions_angstrom": {"Al": [[6.91, 6.72, 3.42], [7.98, 4.58, 1.28], [5.71, 3.54, 10.47], [9.21, 9.07, 4.51], [9.35, 6.32, 7.86], [9.06, 1.96, 0.85], [8.42, 3.57, 3.75], [4.71, 5.23, 1.92], [6.08, 4.62, 7.73], [3.06, 2.96, 6.19], [9.98, 9.74, 1.62], [1.32, 5.02, 9.3], [8.39, 1.04, 3.68], [7.16, 7.07, 0.66], [2.89, 2.84, 1.11], [1.78, 5.9, 6.54], [5.31, 8.66, 8.47], [6.96, 7.07, 6.4], [4.95, 6.46, 9.82], [4.39, 0.65, 9.98], [10.3, 3.34, 5.69], [4.47, 5.74, 5.06], [7.94, 8.94, 9.56], [3.67, 3.52, 8.69], [7.66, 10.15, 7.2]], "Hf": [[1.04, 1.29, 9.73], [0.07, 8.88, 7.23], [1.8, 4.34, 3.74], [9.78, 6.13, 4.44], [2.19, 6.93, 1.58], [2.44, 8.4, 9.16], [0.94, 1.15, 4.0], [2.86, 0.15, 7.06], [3.63, 9.85, 1.95], [6.78, 9.82, 1.88], [5.79, 9.52, 5.14], [5.91, 2.34, 5.86], [8.73, 3.46, 8.55], [2.25, 8.68, 4.78], [10.05, 7.32, 0.04]], "N": [[8.51, 8.89, 0.75], [6.37, 7.77, 9.75], [1.05, 10.15, 8.71], [5.29, 10.47, 0.77], [0.71, 4.98, 5.41], [5.07, 4.76, 9.24], [9.37, 7.99, 8.78], [4.04, 10.02, 8.63], [1.42, 6.65, 10.16], [9.71, 2.18, 4.25], [6.5, 8.7, 7.09]], "O": [[8.65, 6.04, 0.55], [7.78, 5.34, 8.13], [3.88, 9.53, 5.61], [4.78, 2.28, 9.55], [9.88, 2.4, 9.89], [1.54, 2.61, 5.29], [5.36, 5.66, 3.52], [2.13, 8.65, 7.03], [3.08, 8.05, 3.03], [0.23, 8.11, 4.99], [8.59, 7.63, 3.69], [7.98, 5.25, 3.08], [2.18, 3.6, 10.16], [2.53, 2.08, 7.91], [0.6, 5.87, 2.87], [6.46, 7.75, 2.09], [2.79, 1.13, 0.39], [5.19, 9.82, 3.25], [7.02, 3.07, 7.37], [3.53, 4.21, 4.92], [7.51, 3.25, 10.52], [6.34, 5.3, 1.01], [10.52, 0.7, 0.88], [2.25, 10.4, 3.27], [1.85, 2.64, 2.57], [2.84, 8.78, 0.49], [9.93, 2.71, 7.26], [2.37, 4.79, 7.84], [8.86, 4.43, 5.22], [9.03, 3.36, 1.97], [1.27, 10.49, 5.64], [0.47, 8.33, 1.5], [8.71, 6.86, 6.24], [9.98, 10.24, 3.36], [4.09, 6.48, 0.77], [8.05, 0.91, 1.9], [5.76, 5.71, 6.35], [4.03, 1.48, 5.75], [7.59, 10.06, 4.05], [4.04, 7.35, 8.57], [6.58, 0.57, 6.23], [3.0, 6.72, 5.45], [7.05, 2.42, 4.14], [2.97, 5.19, 2.41], [10.14, 4.99, 8.92], [7.87, 10.53, 8.85], [4.58, 3.5, 7.06], [0.54, 6.84, 7.39], [4.55, 3.48, 1.32], [9.09, 9.77, 6.2], [6.27, 7.6, 4.82]]}}, "density": {"method": "The volume that VASP's r²SCAN+rVV10 gave after the learned potential's quench.", "known_error": "It was 4% from the measured density (root mean square) in 45 oxide glasses and dense films.", "g_per_cm3": 6.07}, "thermal_conductivity": {"method": "Calculated by the harmonic theory of Allen and Feldman, in r²SCAN+rVV10 without spin, by our plane-wave PAW DFT code. That relaxed the cell's atoms again at its volume, to 0.003 eV/Å, and found its force constants by perturbation theory, at 500 eV and Γ. They were interpolated to 4×4×4 wavevectors, with the long-ranged forces of the Born charges. A mode's diffusivity sums its couplings to the others by the heat flux, and we gave that sum's delta function a Gaussian's standard deviation of 1.4 meV, which is four spacings of the lower half of the modes. The modes have Bose–Einstein statistics, and the structure is frozen at every temperature. Anharmonicity, the long free paths of sound waves, any electrons' heat and a film's interfaces are left out.", "known_error": "It usually reads low, and it failed its check on films. For about 55 bulk oxide glasses at room temperature, it gave a median 0.8 of the measured value, and 0.65 to 1.1 for eight in ten. About a quarter of those were measured as diffusivities, which we multiplied by our own heat capacities. For 19 oxide and nitride films the median was 0.8 too, but that range was 0.5 to 1.6, and it predicted the changes between one laboratory's films no better than assuming none. In–Zn and In–Ga–Zn oxides read 0.45 to 0.75, and no oxide of Hf or Zr could be checked. Other temperatures are nearly unchecked, and the cold values can be much lower still, as Si₃N₄'s was at 100 K.", "at_300_k_w_per_m_k": 0.923, "along_x_y_and_z_at_300_k_w_per_m_k": [0.95, 0.858, 0.961], "by_temperature_w_per_m_k": {"100 K": 0.366, "150 K": 0.559, "200 K": 0.716, "250 K": 0.835, "300 K": 0.923, "400 K": 1.04, "500 K": 1.11, "600 K": 1.15}}, "dielectric_response": {"method": "Perturbation theory in r²SCAN+rVV10 by our DFT code, on a shifted 2×2×2 mesh, with the ions' part from the harmonic modes at Γ. One soft mode can dominate that part in a cell.", "known_error": "These weren't themselves checked against measurements. In 356 oxide cells both constants were a median 2% above those of a method in VASP, whose static constant erred by about 25% against measured oxides. That one was 1.6 to 1.8 times too high for five of nine films with much La or Zr, and only 0.4 to 0.6 of the four highest measured constants, those of Nb₂O₅, SrTa₂O₆, LaLuO₃ and a bismuth borate.", "electronic_dielectric_constant": 3.84, "static_dielectric_constant": 13.7, "mean_born_charges_e": {"Al": 2.85, "Hf": 4.63, "N": -2.63, "O": -2.19}}, "run_times": ["r²SCAN+rVV10 relaxation, perturbation theory with a field and Allen–Feldman sums in our DFT code (102 atoms): 559 s on 16 vCPUs (AMD EPYC)."]}